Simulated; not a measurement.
{"material": "amorphous Al₀.₉Ge₀.₁O₁.₅₅ on SiGe₃", "family": "amorphous insulators on silicon, germanium and other cubic channels", "design": {"channel": "SiGe3", "host": "Al", "guest": "Ge", "share": 0.1, "nitrogen": 0}, "what": "one cell of amorphous Al₀.₉Ge₀.₁O₁.₅₅", "formula": "Al44Ge5O76", "method": "Quenched from the melt with the learned potential PET-MAD, which also gave the vibrations, and relaxed with its cell in r²SCAN (our DFT code). The gap with vibrations is from one snapshot, so its difference from the gap at rest is noisy. A gap is at Γ. It passes over one filled level for every 20 anions, and up to as many empty ones that are spread over fewer than ten atoms. Our DFT code is version 0.2.0, and VASP is version 6.6.1, in our patched build r10. PET-MAD gives forces in two ways, as the gradient of its energy and by a quicker direct prediction, which needn't agree with it. This cell was quenched with the gradient, and the glasses in the method's own check against measurements with the direct forces. The optical permittivity is from r²SCAN in VASP.", "check_against_measurements": {"summary": "This method failed its check, against internal photoemission from one group on 12 channels and photoemission from seven groups on silicon. Between channels, a change in the insulator's conduction edge over the channel's valence edge was 0.68 eV off (root mean square), where 0.5 was allowed and predicting no change gives 0.70. A change of insulator was 0.69 eV off for electrons, against 0.64, and 0.87 for holes, against 0.92. Without silica, both were about twice as far off as predicting no change. Against internal photoemission, the conduction edges of insulators other than silica lay 0.5 eV too low on silicon, on average, and 0.5 eV too high on germanium. Barriers for holes were 0.7 eV too high on average, and Al₂O₃'s and HfO₂'s on silicon 0.9 to 2.3 eV too high. Nine of the alloy channels weren't compared, SiGe among them. The channel's gap, which the barrier for electrons subtracts, is unchecked, as are the density, the permittivity and the bonds.", "properties": {}}, "caveats": ["By our own rule, a cell is partly crystallised if its cations' strongest Bragg peak is over half a perfect crystal's. Glassy ones have 0.15 to 0.4 of it, and some lie between.", "The hybrid's gaps of these glasses can miss those of real films by about 2 eV either way. Silica's is 9.9 eV against a measured 8.9 (Afanas'ev and Stesmans, 2000)."], "quench_ps": 13.8, "partly_crystallised": false, "density_g_cm3": 3.088, "optical_permittivity_zz": 2.706, "gap_ev": {"r2scan": 3.752, "hse06": 4.882, "dielectric_dependent_pbe0": 6.856, "dielectric_dependent_pbe0_with_vibrations": 6.471}, "cations": {"Al": {"anions_around": 4.409, "median_bond_angstrom": 1.805}, "Ge": {"anions_around": 4.4, "median_bond_angstrom": 1.779}}, "largest_force_left_ev_angstrom": 0.055, "structure_from_learned_potential": {"lattice_angstrom": [[11.439, 0.0, 0.0], [0.0, 11.439, 0.0], [0.0, 0.0, 11.439]], "sites_fractional": [["Al", 0.5737, 0.9303, 0.4984], ["O", 0.7367, 0.0478, 0.1831], ["O", 0.4387, 0.9762, 0.191], ["O", 0.9667, 0.2795, 0.4658], ["Al", 0.0395, 0.4271, 0.7913], ["Al", 0.737, 0.0515, 0.9318], ["O", 0.5167, 0.3212, 0.9401], ["Al", 0.1564, 0.0429, 0.6472], ["Al", 0.6812, 0.6929, 0.6363], ["Al", 0.0235, 0.1817, 0.8397], ["Al", 0.5568, 0.3023, 0.4295], ["O", 0.9244, 0.5196, 0.7377], ["O", 0.4061, 0.2841, 0.4578], ["O", 0.1781, 0.7143, 0.9925], ["O", 0.825, 0.7133, 0.724], ["Al", 0.7343, 0.5187, 0.0456], ["Al", 0.4436, 0.5492, 0.6439], ["O", 0.1935, 0.3696, 0.4652], ["Al", 0.5261, 0.3396, 0.0994], ["Al", 0.7941, 0.3123, 0.8795], ["O", 0.7192, 0.0188, 0.7796], ["Al", 0.2096, 0.074, 0.9796], ["O", 0.9038, 0.0692, 0.8857], ["O", 0.9561, 0.9581, 0.1172], ["O", 0.923, 0.2692, 0.1347], ["O", 0.8026, 0.4129, 0.5323], ["O", 0.6038, 0.6093, 0.0074], ["Ge", 0.7845, 0.905, 0.154], ["O", 0.4923, 0.191, 0.1094], ["O", 0.2594, 0.4842, 0.3124], ["O", 0.6302, 0.8427, 0.6219], ["O", 0.9986, 0.3876, 0.2934], ["O", 0.4716, 0.0492, 0.5435], ["Al", 0.8937, 0.6392, 0.2352], ["O", 0.2219, 0.8067, 0.756], ["O", 0.6782, 0.3774, 0.119], ["O", 0.7967, 0.9064, 0.9881], ["O", 0.3365, 0.5599, 0.5338], ["O", 0.024, 0.5241, 0.5099], ["Al", 0.4233, 0.0648, 0.6928], ["Al", 0.3098, 0.7398, 0.0822], ["O", 0.1424, 0.926, 0.5468], ["O", 0.8347, 0.5396, 0.3513], ["Al", 0.8067, 0.5871, 0.8257], ["Al", 0.9365, 0.8134, 0.7062], ["Al", 0.4078, 0.13, 0.4089], ["Ge", 0.102, 0.2802, 0.5457], ["Al", 0.7701, 0.2464, 0.1367], ["Al", 0.5367, 0.3168, 0.7859], ["Al", 0.3107, 0.339, 0.3444], ["O", 0.4104, 0.8189, 0.0062], ["O", 0.3179, 0.5854, 0.0857], ["O", 0.4624, 0.9233, 0.7519], ["O", 0.7835, 0.6333, 0.5368], ["O", 0.8215, 0.7732, 0.218], ["O", 0.5508, 0.6317, 0.5548], ["Al", 0.9283, 0.6094, 0.6094], ["O", 0.4802, 0.8394, 0.4112], ["O", 0.4312, 0.6468, 0.3149], ["Al", 0.4893, 0.1561, 0.9509], ["Al", 0.9561, 0.9418, 0.9618], ["O", 0.7892, 0.2203, 0.3001], ["O", 0.2785, 0.0633, 0.7249], ["O", 0.0403, 0.6634, 0.2409], ["O", 0.4313, 0.6587, 0.7688], ["Al", 0.616, 0.9059, 0.764], ["Al", 0.7111, 0.5251, 0.452], ["O", 0.7771, 0.4562, 0.9146], ["Al", 0.1389, 0.7564, 0.3006], ["Al", 0.6971, 0.758, 0.9945], ["O", 0.3181, 0.1989, 0.2801], ["O", 0.9457, 0.3137, 0.8575], ["O", 0.0981, 0.9044, 0.3157], ["O", 0.8099, 0.6625, 0.9635], ["Ge", 0.9311, 0.435, 0.4252], ["O", 0.6013, 0.4413, 0.4007], ["Al", 0.1498, 0.0174, 0.4146], ["O", 0.106, 0.4536, 0.0799], ["Al", 0.8696, 0.0519, 0.7139], ["Al", 0.1777, 0.7772, 0.5707], ["O", 0.0446, 0.1123, 0.3139], ["Ge", 0.7528, 0.2862, 0.6139], ["Ge", 0.1399, 0.8095, 0.8812], ["O", 0.0366, 0.7238, 0.6291], ["O", 0.6943, 0.3142, 0.7583], ["Al", 0.0731, 0.0082, 0.2024], ["O", 0.3593, 0.0812, 0.989], ["Al", 0.9791, 0.4164, 0.1404], ["Al", 0.6885, 0.0989, 0.3273], ["O", 0.5513, 0.1684, 0.3411], ["Al", 0.3596, 0.112, 0.156], ["O", 0.689, 0.9825, 0.4186], ["Al", 0.1849, 0.5456, 0.9971], ["O", 0.1381, 0.1918, 0.9301], ["O", 0.4374, 0.4039, 0.2039], ["O", 0.4928, 0.1668, 0.7869], ["O", 0.8649, 0.5242, 0.1328], ["Al", 0.4305, 0.6906, 0.4615], ["O", 0.1453, 0.5136, 0.8547], ["O", 0.9872, 0.8203, 0.8553], ["Al", 0.9495, 0.2328, 0.2993], ["O", 0.2741, 0.7947, 0.2237], ["O", 0.1585, 0.1393, 0.5219], ["O", 0.1239, 0.948, 0.9473], ["O", 0.8587, 0.1922, 0.6571], ["Al", 0.51, 0.9217, 0.0613], ["O", 0.2017, 0.0565, 0.1348], ["O", 0.6578, 0.5911, 0.7602], ["O", 0.3055, 0.0043, 0.3817], ["Al", 0.3747, 0.5401, 0.2261], ["O", 0.3382, 0.7763, 0.5767], ["O", 0.7462, 0.2021, 0.9816], ["Al", 0.3787, 0.8881, 0.3035], ["O", 0.6355, 0.8403, 0.1122], ["O", 0.5837, 0.0261, 0.9668], ["O", 0.1769, 0.6922, 0.4368], ["O", 0.0342, 0.0807, 0.7244], ["Al", 0.3752, 0.7981, 0.7236], ["O", 0.6364, 0.2348, 0.5406], ["Al", 0.5549, 0.645, 0.8625], ["Al", 0.2051, 0.532, 0.4523], ["O", 0.0932, 0.3213, 0.6897], ["O", 0.6167, 0.7917, 0.867], ["O", 0.8873, 0.9294, 0.6339], ["O", 0.4724, 0.418, 0.7022]]}, "structure_after_r2scan": {"lattice_angstrom": [[11.213, -0.097, 0.07], [-0.097, 11.493, 0.21], [0.07, 0.21, 11.546]], "sites_fractional": [["Al", 0.5682, 0.9262, 0.5], ["O", 0.7313, 0.0406, 0.1852], ["O", 0.4374, 0.9773, 0.1894], ["O", 0.9633, 0.2793, 0.4685], ["Al", 0.0467, 0.4288, 0.7918], ["Al", 0.7373, 0.0525, 0.9281], ["O", 0.5132, 0.3242, 0.9404], ["Al", 0.1612, 0.0396, 0.6435], ["Al", 0.6878, 0.6917, 0.6378], ["Al", 0.0309, 0.1915, 0.8176], ["Al", 0.5616, 0.2951, 0.433], ["O", 0.9323, 0.5237, 0.7392], ["O", 0.4059, 0.2799, 0.4547], ["O", 0.1728, 0.7132, 0.9921], ["O", 0.8256, 0.7157, 0.7265], ["Al", 0.735, 0.5188, 0.0453], ["Al", 0.4437, 0.5487, 0.6426], ["O", 0.1959, 0.3702, 0.4677], ["Al", 0.5233, 0.3407, 0.0984], ["Al", 0.7968, 0.3148, 0.8822], ["O", 0.7167, 0.0159, 0.7786], ["Al", 0.2059, 0.0802, 0.9813], ["O", 0.9021, 0.0701, 0.881], ["O", 0.9508, 0.9598, 0.1162], ["O", 0.9236, 0.2742, 0.1372], ["O", 0.8028, 0.4157, 0.5411], ["O", 0.5989, 0.6024, 0.0067], ["Ge", 0.78, 0.9019, 0.1517], ["O", 0.4948, 0.1921, 0.112], ["O", 0.261, 0.4866, 0.3114], ["O", 0.6254, 0.8355, 0.6223], ["O", 0.9943, 0.3907, 0.2956], ["O", 0.4688, 0.0446, 0.5442], ["Al", 0.8878, 0.6385, 0.2385], ["O", 0.225, 0.8132, 0.7595], ["O", 0.6776, 0.3751, 0.117], ["O", 0.7943, 0.9045, 0.9874], ["O", 0.3405, 0.56, 0.529], ["O", 0.0278, 0.5235, 0.507], ["Al", 0.4294, 0.0678, 0.6948], ["Al", 0.3037, 0.7425, 0.083], ["O", 0.1455, 0.9251, 0.5464], ["O", 0.83, 0.5413, 0.3568], ["Al", 0.8111, 0.5881, 0.8272], ["Al", 0.9404, 0.8152, 0.7033], ["Al", 0.4037, 0.1283, 0.4094], ["Ge", 0.1021, 0.277, 0.546], ["Al", 0.7684, 0.2445, 0.1356], ["Al", 0.5341, 0.3193, 0.7879], ["Al", 0.3189, 0.341, 0.3365], ["O", 0.4012, 0.8278, 0.004], ["O", 0.3212, 0.5898, 0.0838], ["O", 0.4632, 0.9235, 0.7517], ["O", 0.7916, 0.6346, 0.5399], ["O", 0.8156, 0.7708, 0.219], ["O", 0.5619, 0.6236, 0.5476], ["Al", 0.9357, 0.6082, 0.6064], ["O", 0.4775, 0.8372, 0.4092], ["O", 0.4415, 0.6449, 0.3098], ["Al", 0.492, 0.1591, 0.9544], ["Al", 0.9557, 0.9455, 0.9602], ["O", 0.7861, 0.2142, 0.2982], ["O", 0.2813, 0.0706, 0.7206], ["O", 0.0373, 0.6637, 0.2449], ["O", 0.4329, 0.6549, 0.7653], ["Al", 0.6177, 0.9, 0.7604], ["Al", 0.7033, 0.53, 0.462], ["O", 0.7836, 0.4569, 0.9184], ["Al", 0.1342, 0.7586, 0.302], ["Al", 0.6941, 0.7569, 0.9936], ["O", 0.3158, 0.1993, 0.2796], ["O", 0.9497, 0.3162, 0.8567], ["O", 0.0923, 0.9049, 0.3174], ["O", 0.8085, 0.6623, 0.9629], ["Ge", 0.9276, 0.4357, 0.4273], ["O", 0.6054, 0.4351, 0.4038], ["Al", 0.1449, 0.0176, 0.4134], ["O", 0.1057, 0.4586, 0.0783], ["Al", 0.8709, 0.0492, 0.7151], ["Al", 0.1826, 0.7767, 0.5654], ["O", 0.0385, 0.1118, 0.3155], ["Ge", 0.7528, 0.2863, 0.6213], ["Ge", 0.142, 0.8167, 0.8836], ["O", 0.0408, 0.7249, 0.6277], ["O", 0.6955, 0.3201, 0.7625], ["Al", 0.0643, 0.011, 0.205], ["O", 0.3575, 0.0879, 0.993], ["Al", 0.9772, 0.4217, 0.1434], ["Al", 0.6874, 0.0906, 0.3264], ["O", 0.5526, 0.1643, 0.346], ["Al", 0.3566, 0.1139, 0.1575], ["O", 0.6897, 0.977, 0.4228], ["Al", 0.1893, 0.5482, 0.9924], ["O", 0.1385, 0.1928, 0.9179], ["O", 0.4334, 0.4028, 0.204], ["O", 0.4961, 0.1684, 0.7906], ["O", 0.8616, 0.5269, 0.1375], ["Al", 0.4348, 0.6851, 0.4545], ["O", 0.1586, 0.5116, 0.8511], ["O", 0.9883, 0.8283, 0.8515], ["Al", 0.947, 0.2351, 0.3012], ["O", 0.2718, 0.7949, 0.2235], ["O", 0.1579, 0.1382, 0.5176], ["O", 0.1252, 0.9488, 0.9538], ["O", 0.8608, 0.1941, 0.667], ["Al", 0.5056, 0.9229, 0.0613], ["O", 0.1945, 0.0633, 0.1357], ["O", 0.6592, 0.5864, 0.7611], ["O", 0.3035, 0.0021, 0.3788], ["Al", 0.3791, 0.5432, 0.2229], ["O", 0.3423, 0.7713, 0.5795], ["O", 0.747, 0.2009, 0.983], ["Al", 0.376, 0.8886, 0.3024], ["O", 0.6287, 0.835, 0.1093], ["O", 0.5834, 0.0289, 0.9703], ["O", 0.1816, 0.6943, 0.4351], ["O", 0.0375, 0.0764, 0.7203], ["Al", 0.3775, 0.7965, 0.7233], ["O", 0.6349, 0.2311, 0.5513], ["Al", 0.5552, 0.6385, 0.8615], ["Al", 0.2059, 0.5308, 0.4497], ["O", 0.0914, 0.3134, 0.6917], ["O", 0.6147, 0.7861, 0.8654], ["O", 0.8856, 0.9311, 0.6329], ["O", 0.4665, 0.4164, 0.7015]]}, "run_times": ["r²SCAN and HSE06 on the channel's crystal in our DFT code (8 atoms): 227 s on 16 vCPUs (AMD EPYC).", "melt and quench of the insulator on the channel with PET-MAD, 10 runs (252 atoms): 618 to 1,650 s each on 16 vCPUs (AMD EPYC, Intel Xeon).", "r²SCAN relaxation of the stack in our DFT code, 10 runs (252 atoms): 193 to 648 s each on 16 vCPUs (AMD EPYC, Intel Xeon).", "melt, quench and vibrations of the glass with PET-MAD, on its energy's gradient, 6 runs (125 atoms): 3,855 to 4,158 s each on 4 vCPUs (AMD EPYC).", "r²SCAN relaxation of the glass in our DFT code, 6 runs (125 atoms): 83 to 126 s each on 16 vCPUs (AMD EPYC).", "levels of the glass in our DFT code, once with HSE06 and twice with dielectric-dependent PBE0, 6 runs (125 atoms): 163 to 224 s each on 16 vCPUs (AMD EPYC)."]}